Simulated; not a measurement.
{"formula": "AgIrF6", "space_group": "I-4m2", "property": "relaxed structure and formation energy", "method": {"name": "r²SCAN", "program": "dft", "known_error": "On oxides and halides in our tests, it missed measured formation enthalpies by 0.07 eV per atom and volumes by 1% on average. Its competing phases and elements may have used any of our builds. Put on one zero, their energies agreed within 0.13 meV per atom in nine of ten, but about one magnetic run in fifty ended in another state."}, "notes": ["A learned potential took the relaxation's first steps, and DFT finished it. No distortion of lower symmetry was looked for, except any that an order of spins or orbitals brings, so the crystal may be unstable against one.", "The values with spin–orbit coupling rest on a further run, with no atom moved and the spins started along c. All the others leave it out.", "The hull is built from a list of measured and predicted phases of these elements, in the same method. Most of those were relaxed by a learned potential and then loosely by DFT, which in a few left the potential's cell as it was.", "In our tests the cohesive energies of 22 transition metals missed by 0.4 eV per atom on average, and a compound carries its elements' errors in proportion.", "A label such as F1 counts that element's sites, in the structure's order.", "The formation energy is relative to fcc Ag, fcc Ir and F₂ molecules.", "Its gap is called direct or indirect in the zone of the magnetic cell, which is twice as large as the crystal's primitive cell and folds its bands.", "Its two gaps alone don't show whether spin–orbit coupling has inverted the bands.", "With spin–orbit coupling a gap in r²SCAN is usually too narrow, unless the bands are inverted, so it needn't be nearer the real one than the gap without.", "The magnetic orders were compared without spin–orbit coupling, which is strong on Ir, and can change which is lowest.", "r²SCAN can choose the wrong magnetic order, or give one to a crystal that really has none."], "caution": "Some of these results are doubtful; see the notes after them.", "values": {"formation_energy_eV_per_atom": -1.55, "energy_above_hull_meV_per_atom": 56, "cohesive_energy_eV_per_atom": 3.46, "band_gap_eV": 0.5, "gap_is_direct": false, "least_direct_gap_eV": 0.59, "density_g_per_cm3": 5.73, "volume_Å3_per_atom": 15.0, "magnetic_order": "antiferromagnetic", "kind_of_order_is_decided_in_this_method": true, "net_moment_μB_per_formula_unit": 0.0, "formation_energy_with_spin_orbit_eV_per_atom": -1.557, "band_gap_with_spin_orbit_eV": 0.23, "dimensions_of_bonding": 3, "is_polar": false, "nearest_neighbours_Å": {"Ir–F": 1.84, "Ag–F": 2.7}, "neighbours": {"Ag": "12 F (8 at 2.70 and 4 at 3.09 Å) [distorted AgF₁₂ cuboctahedron]", "Ir": "6 F (2 at 1.84 and 4 at 1.91 Å) [IrF₆ octahedron]", "F1": "1 Ir at 1.84 Å and 2 Ag at 3.09 Å", "F2": "1 Ir at 1.91 Å and 2 Ag at 2.70 Å"}, "shortest_distances_of_other_pairs_Å": {"Ag–Ir": 3.46}, "lowest_mixture_of_other_formulas": [{"formula": "AgIrF7", "space_group": "Pnma", "share_of_atoms": 0.562, "formation_energy_eV_per_atom": -1.564, "structure_is_from": "the Materials Project"}, {"formula": "AgIrF5", "space_group": "C2/c", "share_of_atoms": 0.438, "formation_energy_eV_per_atom": -1.556, "structure_is_by_analogy": true}], "energy_above_that_mixture_meV_per_atom": 11}, "structure": {"cell": {"a": 6.16, "c": 6.326}, "sites": [["Ag", "2a", 0, 0, 0], ["Ir", "2c", 0, 0.5, 0.25], ["F", "4f", 0, 0.5, 0.541], ["F", "8h", 0.2197, 0.7197, 0.25]], "relaxed_in": "r²SCAN", "before_relaxation": {"source": "a calculated one from the Open Quantum Materials Database", "space_group": "F-43m", "cell": {"a": 7.506}, "sites": [["Ag", "4a", 0, 0, 0], ["Ir", "4c", 0.25, 0.25, 0.25], ["F", "24g", 0.5036, 0.25, 0.25]]}}, "notes_on_the_results": {"notes": ["The crystal's relaxation began in space group F-43m with 8 atoms in the primitive cell, and didn't keep that symmetry.", "Through its 12 F, Ag shares faces with 4 Ir, and corners with 12 Ag. Through its 6 F, Ir shares faces with 4 Ag.", "The crystal lies 56 meV per atom above another structure of this formula, one from OQMD in space group R-3. That structure has a formation energy of −1.606 eV per atom and 14.3 Å³ per atom, and is listed with 8 atoms in its primitive cell. On its own mesh of k-points, that structure's gap is zero in r²SCAN (a full calculation may find another magnetic order, and a gap that differs by about 1 eV).", "Without a U, the gap in r²SCAN of a compound with moments on an open d shell can be several times too narrow."]}, "run_times": {"relaxation_and_ground_state": ["The learned potential PET-MAD, first guess at the structure, which DFT may not use (8 atoms): 17 s on 4 vCPUs (Intel Xeon).", "r²SCAN single point, 15 runs: from 8 s (8 atoms, 4×4×4 k-mesh, spin-polarised) to 2.8 min (32 atoms, 54 k-points, spin-polarised, light settings) on 4 vCPUs (Intel Xeon), summing to 8.7 min.", "r²SCAN single point, 2 runs (spin-polarised): 19 s (32 atoms, 54 k-points, light settings) and 23 s (16 atoms, 256 k-points) on 16 vCPUs (Intel Xeon).", "r²SCAN relaxation, 2 runs (8 atoms, spin-polarised): 20 s (7×7×7 k-mesh, 5 steps) and 23 s (192 k-points, 2 steps) on 4 vCPUs (Intel Xeon).", "r²SCAN relaxation, 8 runs (spin-polarised): from 11 s (8 atoms, 9×9×9 k-mesh, 2 steps) to 63 s (16 atoms, 150 k-points, 11 steps) on 16 vCPUs (Intel Xeon), summing to 3.9 min.", "r²SCAN single point, 4 runs (spin-polarised, light settings): from 26 s to 70 s (both of those: 16 atoms, 108 k-points) on 4 vCPUs (Intel Xeon), summing to 3.1 min.", "r²SCAN single point with band energies, 2 runs (16 atoms, 150 k-points, spin-polarised): 22 s (bands at 10 k-points) and 43 s (bands at 60 k-points) on 16 vCPUs (Intel Xeon).", "r²SCAN single point with band energies (16 atoms, 48 k-points, bands at 12 k-points, spin-polarised): 38 s on 4 vCPUs (Intel Xeon).", "r²SCAN+SOC single point with band energies, 2 runs (16 atoms, 48 k-points): 23 s (bands at 12 k-points) and 39 s (with a search for the band edges over many further k-points) on 16 vCPUs (Intel Xeon).", "Together these used 2.7 vCPU-hours."]}}